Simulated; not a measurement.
{"material": "amorphous Hf₄₉Al₂₉Zr₂₂ oxynitride with 13% N", "family": "amorphous high-κ oxides", "design": {"base": "Hf", "second": "Zr", "second_percent": 22, "third": "Al", "third_percent": 29, "fourth": null, "fourth_percent": 0, "nitrogen": 13}, "nominal_atomic_percent": {"Al": 10.58, "Hf": 17.87, "N": 8.26, "O": 55.27, "Zr": 8.02}, "method": "One cell of this glass, which learned potentials quenched from the melt and DFT then relaxed. One cell's values scatter about the glass's. Springs kept the hot anions from pairing. So fast a quench leaves more disorder than a real glass has, and the composition may really crystallise or unmix. VASP then calculated the cells in r²SCAN+rVV10 at one k-point, without spin. A cell counts as relaxed if no force is over 0.15 eV/Å. A learned potential proposes how the ions follow a strain or a field, and directions in which it slides are pinned. That can leave one cell's modulus a fifth too high. The moduli are Voigt's averages, an upper bound. Neighbours are counted within 1.32 times the cation's usual distance to its three nearest anions, and their means are over the cations. The mean bond length averages each kind of bond's median. The formation energy is from the elements' crystals and molecules, whose runs had their own cutoff and k-meshes, with no correction. The electrons' responses are plain r²SCAN's. The spectrum is of independent electrons on a finer mesh, with the empty bands raised by HSE06's shift. Tauc's line is fitted where α is 30,000 to 200,000 per cm, and no gap is given where it ends well below the cells' lowest transitions. The index is at 633 nm, from ε∞ in a finite field, with that spectrum's dispersion.", "check_against_measurements": {"summary": "Against measurements on dense films and bulk glasses of oxides and oxynitrides, this method's mean error, and its root-mean-square error in a change, were: density 1% low and 5% (45 cases); Young's modulus 18% low and 21% (29 cases); index 1% high and 3% (34 cases); dielectric constant κ 3% low and 37% (76 cases); Tauc gap 13% low and 23% (31 cases, and 1 with no value). Over amorphous materials of all sorts, they were 1% high and 2% for 50 bond lengths, and 1% high and 13% for 53 coordination numbers. No formation energy or thermal conductivity was compared.", "properties": {"density": {"bar": "met", "least_change_taken_as_resolved": "12%"}, "Young's modulus": {"bar": "missed, with an error in a change of 21% (23% among films), against a bar of 11% and 64% for predicting no change", "least_change_taken_as_resolved": "26%"}, "refractive index": {"bar": "missed, with an error in a change of 4.1% among films, against a bar of 3.5% and 19% for predicting no change", "least_change_taken_as_resolved": "7%"}, "dielectric constant κ": {"bar": "missed, with an error in a change of 37% (45% among films), against a bar of 15% and 90% for predicting no change", "least_change_taken_as_resolved": "57%"}, "Tauc gap": {"bar": "missed, with an error in a change of 23%, against a bar of 9% and 39% for predicting no change", "least_change_taken_as_resolved": "26%"}, "mean bond length": {"bar": "missed, with an error in a change of 2.7% among films, against a bar of 2% and 22% for predicting no change", "least_change_taken_as_resolved": "4%"}, "mean coordination number": {"bar": "missed, with an error in a change of 13% (15% among films), against a bar of 10% and 69% for predicting no change", "least_change_taken_as_resolved": "17%"}}}, "atoms_in_the_cell": {"Al": 10, "Hf": 18, "N": 8, "O": 55, "Zr": 8}, "density_g_per_cm3": 7.166, "youngs_modulus_gpa": 150.677, "mean_coordination": 5.722, "mean_bond_length_angstrom": 2.061, "formation_energy_ev_per_atom": -3.292, "bulk_modulus_gpa": 110.253, "shear_modulus_gpa": 59.218, "failures": [], "structure_from_the_learned_potential": {"cubic_cell_side_angstrom": 10.652, "positions_angstrom": {"Al": [[8.403, 7.227, 10.327], [4.725, 5.586, 6.714], [7.532, 9.254, 7.09], [6.508, 9.549, 9.921], [8.179, 5.682, 2.328], [7.189, 6.36, 7.591], [6.386, 7.424, 4.729], [3.304, 4.452, 4.508], [10.625, 5.316, 0.332], [2.177, 7.072, 5.98]], "Hf": [[0.817, 1.802, 0.749], [3.747, 10.479, 0.857], [7.151, 3.241, 7.255], [0.639, 6.34, 3.223], [3.657, 3.4, 1.091], [0.527, 3.48, 7.923], [2.881, 7.08, 0.696], [8.939, 1.296, 9.189], [0.69, 9.147, 9.889], [1.292, 1.734, 4.054], [5.954, 8.245, 1.989], [6.054, 3.575, 3.761], [9.408, 4.638, 5.244], [9.367, 1.072, 6.014], [2.306, 1.049, 8.873], [9.206, 2.968, 2.504], [8.964, 8.462, 4.09], [6.406, 0.311, 3.996]], "N": [[7.406, 7.027, 3.24], [9.292, 2.602, 7.366], [7.455, 1.617, 2.577], [1.019, 6.569, 1.216], [0.95, 7.807, 7.107], [6.082, 9.206, 8.192], [9.595, 4.947, 3.213], [1.74, 10.639, 0.25]], "O": [[8.982, 2.008, 0.575], [10.427, 1.153, 2.479], [4.947, 10.044, 2.661], [7.402, 2.661, 9.212], [5.524, 2.135, 7.07], [9.884, 8.973, 2.445], [7.457, 9.6, 2.85], [8.919, 5.931, 0.725], [0.762, 1.158, 6.034], [3.307, 5.18, 0.027], [7.568, 8.561, 0.424], [1.786, 7.72, 4.341], [9.938, 7.607, 9.553], [3.069, 0.07, 7.144], [7.313, 4.117, 2.085], [4.792, 1.619, 1.092], [4.342, 6.701, 8.272], [9.726, 10.32, 10.401], [0.346, 4.912, 6.508], [2.488, 2.529, 10.369], [9.827, 6.807, 4.918], [0.134, 5.046, 9.191], [2.571, 8.196, 9.738], [5.143, 1.917, 4.166], [5.452, 3.808, 0.069], [7.218, 8.964, 5.301], [2.748, 2.779, 4.949], [5.124, 9.135, 0.249], [4.99, 4.415, 5.288], [5.929, 4.792, 7.871], [8.583, 10.602, 7.655], [7.118, 6.475, 9.381], [10.014, 2.664, 4.479], [8.382, 7.721, 7.379], [0.072, 3.725, 1.127], [4.283, 4.228, 2.876], [1.82, 4.958, 3.707], [2.121, 10.57, 4.343], [3.089, 8.654, 1.961], [3.963, 0.052, 9.453], [9.967, 9.771, 5.357], [7.544, 3.819, 5.139], [6.059, 6.703, 6.246], [2.231, 2.189, 2.254], [5.147, 6.714, 0.903], [7.215, 0.403, 10.472], [4.942, 7.635, 3.786], [7.524, 1.111, 5.421], [0.89, 10.238, 8.273], [3.338, 8.441, 6.171], [0.257, 1.952, 9.354], [3.088, 5.61, 5.995], [2.346, 2.696, 7.69], [4.795, 10.363, 5.196], [8.434, 5.212, 7.09]], "Zr": [[4.066, 1.498, 5.986], [1.266, 9.75, 6.238], [5.226, 5.603, 9.834], [10.155, 6.623, 7.679], [4.1, 8.896, 8.135], [8.785, 10.54, 1.56], [6.73, 2.285, 0.608], [3.534, 9.089, 4.02]]}}, "structure_relaxed_by_dft": {"cubic_cell_side_angstrom": 10.644, "positions_angstrom": {"Al": [[8.387, 7.215, 10.322], [4.72, 5.564, 6.7], [7.527, 9.238, 7.098], [6.509, 9.534, 9.932], [8.177, 5.683, 2.323], [7.182, 6.337, 7.588], [6.383, 7.412, 4.735], [3.314, 4.456, 4.479], [10.613, 5.306, 0.321], [2.163, 7.063, 5.981]], "Hf": [[0.797, 1.779, 0.739], [3.735, 10.474, 0.87], [7.149, 3.217, 7.225], [0.63, 6.38, 3.19], [3.644, 3.386, 1.086], [0.539, 3.464, 7.906], [2.893, 7.078, 0.688], [8.944, 1.296, 9.179], [0.692, 9.115, 9.857], [1.281, 1.731, 4.035], [5.934, 8.239, 2.003], [6.064, 3.547, 3.742], [9.407, 4.644, 5.231], [9.36, 1.071, 6.001], [2.315, 1.042, 8.867], [9.192, 2.97, 2.501], [8.95, 8.462, 4.108], [6.383, 0.313, 4.025]], "N": [[7.41, 7.023, 3.25], [9.289, 2.596, 7.37], [7.438, 1.644, 2.597], [1.008, 6.597, 1.173], [0.956, 7.807, 7.135], [6.081, 9.17, 8.207], [9.606, 4.958, 3.196], [1.735, 10.615, 0.246]], "O": [[8.987, 1.992, 0.576], [10.414, 1.142, 2.484], [4.938, 10.048, 2.684], [7.392, 2.643, 9.192], [5.488, 2.131, 7.085], [9.888, 8.944, 2.465], [7.451, 9.602, 2.865], [8.914, 5.924, 0.718], [0.764, 1.167, 6.022], [3.302, 5.172, 0.039], [7.579, 8.558, 0.445], [1.747, 7.751, 4.362], [9.91, 7.606, 9.54], [3.068, 0.056, 7.145], [7.311, 4.124, 2.078], [4.793, 1.618, 1.094], [4.316, 6.671, 8.247], [9.743, 10.316, 10.403], [0.353, 4.911, 6.502], [2.49, 2.513, 10.354], [9.815, 6.798, 4.923], [0.132, 5.028, 9.178], [2.607, 8.218, 9.729], [5.114, 1.908, 4.18], [5.441, 3.799, 0.057], [7.204, 8.966, 5.31], [2.707, 2.812, 4.92], [5.137, 9.148, 0.283], [4.988, 4.377, 5.29], [5.931, 4.776, 7.862], [8.573, 10.591, 7.652], [7.104, 6.469, 9.376], [10.007, 2.672, 4.471], [8.374, 7.702, 7.364], [0.069, 3.72, 1.115], [4.303, 4.21, 2.866], [1.871, 5.037, 3.643], [2.134, 10.581, 4.339], [3.115, 8.627, 1.973], [3.972, 0.059, 9.46], [9.95, 9.766, 5.366], [7.549, 3.828, 5.111], [6.057, 6.682, 6.243], [2.22, 2.191, 2.24], [5.153, 6.714, 0.891], [7.224, 0.394, 10.465], [4.945, 7.63, 3.789], [7.493, 1.163, 5.453], [0.875, 10.247, 8.26], [3.325, 8.434, 6.164], [0.273, 1.952, 9.34], [3.093, 5.616, 5.958], [2.372, 2.671, 7.653], [4.789, 10.357, 5.231], [8.425, 5.187, 7.086]], "Zr": [[4.024, 1.537, 5.991], [1.274, 9.743, 6.242], [5.213, 5.587, 9.807], [10.146, 6.607, 7.672], [4.096, 8.896, 8.129], [8.781, 10.519, 1.562], [6.719, 2.284, 0.583], [3.536, 9.09, 4.048]]}}, "run_times": ["melt and quench on the learned potential PET-MAD-S 1.6 (with VASP's single points, to correct its pressure), 6 runs (96 to 104 atoms): 4,281 to 10,910 s each on 4 vCPUs (AMD EPYC).", "r²SCAN+rVV10 relaxation in VASP, 6 runs (96 to 104 atoms): 202 to 888 s each on 16 vCPUs (AMD EPYC, Intel Xeon).", "r²SCAN response to a field in VASP, 4 runs (96 to 101 atoms): 774 to 2,127 s each on 16 vCPUs (AMD EPYC).", "r²SCAN+rVV10 force constants in VASP, 4 runs (96 to 101 atoms): 532 to 786 s each on 16 vCPUs (AMD EPYC).", "r²SCAN+rVV10 elastic constants in VASP, 6 runs (96 to 104 atoms): 1,009 to 2,522 s each on 16 vCPUs (AMD EPYC).", "HSE06 levels in VASP, 4 runs (96 to 101 atoms): 246 to 270 s each on 16 vCPUs (AMD EPYC).", "r²SCAN optical spectrum in VASP, 4 runs (96 to 101 atoms): 527 to 759 s each on 16 vCPUs (AMD EPYC, Intel Xeon)."]}